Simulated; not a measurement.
{"formula": "Rb4OF2", "space_group": "Pbam", "property": "electric field gradients and quadrupole couplings", "method": {"name": "r²SCAN+rVV10", "program": "dft", "known_error": "In our tests on 74 crystals, 83 quadrupole couplings of various elements lay typically 10% from the measured ones, and within 25% four times in five, though small ones can be far off."}, "notes": ["The gradients are for atoms at rest. Vzz is the tensor's principal value of largest size. A coupling is the size of eQVzz/h, for the isotope's tabulated quadrupole moment Q (Stone, IAEA, INDC(NDS)-0833, 2021). A site's number counts its element's sites in the structure's order.", "The remaining notes are on the crystal's structure and ground state.", "The gap in r²SCAN+rVV10 is typically 20 to 30% too narrow, by our tests."], "caution": "Some of these results are doubtful; see the notes after them.", "values": {"sites": {"Rb1": {"Vzz_1e21_V_per_m2": -1.96, "asymmetry": 0.73, "Vzz_axis": "along c", "isotope": "87Rb", "quadrupole_coupling_size_MHz": 6.33, "highest_NQR_line_MHz": 3.44}, "Rb2": {"Vzz_1e21_V_per_m2": 4.88, "asymmetry": 0.2, "Vzz_axis": "towards a neighbouring F", "isotope": "87Rb", "quadrupole_coupling_size_MHz": 15.8, "highest_NQR_line_MHz": 7.93}, "O": {"Vzz_1e21_V_per_m2": 1.86, "asymmetry": 0.09, "isotope": "17O", "quadrupole_coupling_size_MHz": 1.15, "highest_NQR_line_MHz": 0.345}, "F": {"Vzz_1e21_V_per_m2": -0.55, "asymmetry": 0.96}}}, "structure": {"cell": {"a": 6.962, "b": 11.497, "c": 4.138}, "sites": [["Rb", "4g", 0.1416, 0.2137, 0], ["Rb", "4h", 0.2453, 0.9598, 0.5], ["O", "2a", 0, 0, 0], ["F", "4h", 0.0838, 0.6875, 0.5]], "relaxed_in": "r²SCAN+rVV10", "starting_structure": "a calculated one from the Alexandria database"}, "ground_state": {"method": "r²SCAN+rVV10", "program": "dft", "energy_above_hull_meV_per_atom": 15, "magnetic_order": "none"}, "notes_on_the_results": {"notes": ["Where the asymmetry is near 1, Vzz's sign and axis say little."]}, "run_times": {"this_property": ["r²SCAN+rVV10 single point with electric field gradients (14 atoms, 112 k-points): 33 s on 4 vCPUs (Intel Xeon)."]}}